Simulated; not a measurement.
{"material": "K(110) on CoSi(001) (FeSi structure)", "family": "metal films on silicides and a germanide", "design": {"metal": "K(110)", "substrate": "CoSi(001)"}, "interface": "K(110) on CoSi(001) (FeSi structure)", "metal_structure": "bcc", "model": "A clean film on a clean face, at 0 K. It is strained to a common cell with at least six of its atoms to a layer, and never to a smaller one or a multiple of that, even where the two lattices match, so it usually meets the face at many different sites. The work of adhesion is the work to part them, or twice the metal's surface energy if that is less. The contact angle follows from it by the Young–Dupré equation.", "method": "r²SCAN+rVV10 with PAW at 450 eV, in the DFT code. The learned potential PET-MAD searched for the face's reconstruction and the film's placing, and DFT relaxed the lowest that it found, with the ceramic's lower half held and the film's outer layers rigid. There is no dipole correction. Each material's crystal and surface energy, and an insulator's band edges, were calculated once beforehand, and aren't among this design's timed runs.", "check_against_measurements": {"summary": "No measurement of wetting was found for these crystals, so the values are unchecked. On insulating oxides and halides, the same method's changes were 0.73 J/m² off, against 0.84 for predicting none.", "properties": {}}, "caution": "Some of these results are doubtful; see the notes after them.", "work_of_adhesion_J_per_m2": 0.26, "work_to_part_J_per_m2": 1.22, "work_to_part_before_sides_relax_J_per_m2": 1.26, "work_to_part_by_PET_MAD_J_per_m2": 1.08, "given_back_as_sides_relax_J_per_m2": {"film": 0.02, "ceramic": 0.02}, "contact_angle_degrees": 0, "metal_surface_energy_J_per_m2": 0.13, "ceramic_surface_energy_mean_of_both_faces_J_per_m2": 2.4, "first_layer_above_highest_ceramic_atom_angstrom": 2.42, "first_layer_to_nearest_ceramic_atom": {"K–Co": {"least_angstrom": 3.08, "mean_angstrom": 3.27, "film_atoms": 7, "film_atoms_near_the_least": 7, "near_means_within_angstrom": 0.35}, "K–Si": {"least_angstrom": 3.21, "mean_angstrom": 3.24, "film_atoms": 7, "film_atoms_near_the_least": 7, "near_means_within_angstrom": 0.35}}, "in_the_top_angstrom_of_a_cell_of_the_bare_face": "2 Si and 2 Co", "area_angstrom2": 134.0, "film_principal_strains": [0.0199, -0.0554], "angle_as_laid_between_film_shortest_in_plane_bond_and_face_shortest_repeat_degrees": 0.0, "k_mesh": [6, 1, 1], "crystals": ["CoSi is indexed in P213, with a = 4.376 Å, as DFT relaxed it. It started from the Crystallography Open Database's entry 1010036, which PET-MAD relaxed first."], "structure_relaxed_by_PET_MAD": {"cell_angstrom": [[4.376, 0.0, 0.0], [0.0, 30.63, 0.0], [0.0, 0.0, 32.402]], "elements": ["Co", "Co", "Co", "Co", "Co", "Co", "Co", "Si", "Si", "Si", "Si", "Si", "Si", "Si", "Si", "Si", "Si", "Si", "Si", "Si", "Si", "Co", "Co", "Co", "Co", "Co", "Co", "Co", "Co", "Co", "Co", "Co", "Co", "Co", "Co", "Si", "Si", "Si", "Si", "Si", "Si", "Si", "Si", "Si", "Si", "Si", "Si", "Si", "Si", "Co", "Co", "Co", "Co", "Co", "Co", "Co", "Co", "Co", "Co", "Co", "Co", "Co", "Co", "Si", "Si", "Si", "Si", "Si", "Si", "Si", "Si", "Si", "Si", "Si", "Si", "Si", "Si", "Co", "Co", "Co", "Co", "Co", "Co", "Co", "Co", "Co", "Co", "Co", "Co", "Co", "Co", "Si", "Si", "Si", "Si", "Si", "Si", "Si", "Si", "Si", "Si", "Si", "Si", "Si", "Si", "Co", "Co", "Co", "Co", "Co", "Co", "Co", "K", "K", "K", "K", "K", "K", "K", "K", "K", "K", "K", "K", "K", "K", "K", "K", "K", "K", "K", "K", "K", "K", "K", "K", "K", "K", "K", "K"], "positions_angstrom": [[3.882, 2.608, 5.547], [3.882, 6.984, 5.547], [3.882, 11.359, 5.547], [3.882, 15.735, 5.547], [3.882, 20.111, 5.547], [3.882, 24.486, 5.547], [3.882, 28.862, 5.547], [1.685, 1.8, 5.5], [1.685, 6.176, 5.5], [1.685, 10.552, 5.5], [1.685, 14.927, 5.5], [1.685, 19.303, 5.5], [1.685, 23.679, 5.5], [1.685, 28.054, 5.5], [3.946, 0.416, 6.126], [3.946, 4.792, 6.126], [3.946, 9.167, 6.126], [3.946, 13.543, 6.126], [3.946, 17.918, 6.126], [3.946, 22.294, 6.126], [3.946, 26.67, 6.126], [1.721, 3.952, 6.346], [1.721, 8.328, 6.346], [1.721, 12.703, 6.346], [1.721, 17.079, 6.346], [1.721, 21.454, 6.346], [1.721, 25.83, 6.346], [1.721, 30.206, 6.346], [2.627, 1.715, 7.622], [2.627, 6.091, 7.622], [2.627, 10.467, 7.622], [2.627, 14.842, 7.622], [2.627, 19.218, 7.622], [2.627, 23.594, 7.622], [2.627, 27.969, 7.622], [0.401, 2.591, 7.635], [0.401, 6.967, 7.635], [0.401, 11.342, 7.635], [0.401, 15.718, 7.635], [0.401, 20.094, 7.635], [0.401, 24.469, 7.635], [0.401, 28.845, 7.635], [2.598, 3.966, 8.458], [2.598, 8.342, 8.458], [2.598, 12.717, 8.458], [2.598, 17.093, 8.458], [2.598, 21.468, 8.458], [2.598, 25.844, 8.458], [2.598, 30.22, 8.458], [0.456, 0.456, 8.503], [0.456, 4.831, 8.503], [0.456, 9.207, 8.503], [0.456, 13.583, 8.503], [0.456, 17.958, 8.503], [0.456, 22.334, 8.503], [0.456, 26.71, 8.503], [3.916, 2.653, 9.761], [3.914, 7.029, 9.761], [3.913, 11.401, 9.76], [3.917, 15.777, 9.759], [3.915, 20.156, 9.762], [3.914, 24.527, 9.76], [3.918, 28.902, 9.758], [1.773, 1.767, 9.841], [1.769, 6.144, 9.838], [1.769, 10.519, 9.839], [1.774, 14.892, 9.836], [1.772, 19.27, 9.841], [1.77, 23.645, 9.839], [1.774, 28.019, 9.835], [3.982, 0.398, 10.661], [3.981, 4.772, 10.664], [3.976, 9.148, 10.666], [3.97, 13.517, 10.653], [3.981, 17.901, 10.663], [3.979, 22.275, 10.666], [3.97, 26.643, 10.653], [1.734, 3.889, 10.667], [1.73, 8.267, 10.668], [1.738, 12.641, 10.665], [1.748, 17.025, 10.663], [1.733, 21.392, 10.669], [1.737, 25.767, 10.665], [1.749, 30.151, 10.662], [2.659, 1.737, 11.924], [2.656, 6.125, 11.918], [2.652, 10.505, 11.921], [2.651, 14.877, 11.923], [2.657, 19.242, 11.925], [2.654, 23.63, 11.923], [2.651, 28.003, 11.922], [0.431, 2.594, 12.198], [0.428, 6.975, 12.201], [0.418, 11.352, 12.189], [0.419, 15.732, 12.096], [0.428, 20.099, 12.201], [0.422, 24.477, 12.194], [0.418, 28.857, 12.091], [2.664, 3.997, 12.816], [2.658, 8.38, 12.822], [2.663, 12.777, 12.846], [2.663, 17.099, 12.872], [2.66, 21.502, 12.822], [2.661, 25.905, 12.842], [2.666, 30.225, 12.871], [0.48, 0.41, 12.774], [0.473, 4.789, 12.795], [0.462, 9.171, 12.798], [0.468, 13.547, 12.75], [0.477, 17.915, 12.777], [0.467, 22.295, 12.799], [0.468, 26.673, 12.753], [7.056, 36.956, 15.292], [2.765, 32.584, 15.272], [4.775, 28.463, 15.31], [6.862, 23.862, 15.306], [2.734, 19.464, 15.267], [4.765, 15.311, 15.326], [6.73, 41.353, 15.306], [4.737, 39.085, 19.26], [5.055, 34.604, 19.252], [6.933, 30.233, 19.401], [4.335, 25.888, 19.364], [4.904, 21.465, 19.227], [6.573, 17.104, 19.404], [3.455, 12.795, 19.296], [7.395, 36.74, 23.153], [4.27, 32.364, 23.153], [5.52, 27.988, 23.153], [6.77, 23.612, 23.153], [3.644, 19.237, 23.153], [4.895, 14.861, 23.153], [6.145, 41.115, 23.153], [4.582, 38.927, 26.902], [5.832, 34.552, 26.902], [7.082, 30.176, 26.902], [3.957, 25.8, 26.902], [5.207, 21.425, 26.902], [6.457, 17.049, 26.902], [3.332, 12.673, 26.902]]}, "structure_relaxed_by_DFT": {"cell_angstrom": [[4.376, 0.0, 0.0], [0.0, 30.63, 0.0], [0.0, 0.0, 32.402]], "elements": ["Co", "Co", "Co", "Co", "Co", "Co", "Co", "Si", "Si", "Si", "Si", "Si", "Si", "Si", "Si", "Si", "Si", "Si", "Si", "Si", "Si", "Co", "Co", "Co", "Co", "Co", "Co", "Co", "Co", "Co", "Co", "Co", "Co", "Co", "Co", "Si", "Si", "Si", "Si", "Si", "Si", "Si", "Si", "Si", "Si", "Si", "Si", "Si", "Si", "Co", "Co", "Co", "Co", "Co", "Co", "Co", "Co", "Co", "Co", "Co", "Co", "Co", "Co", "Si", "Si", "Si", "Si", "Si", "Si", "Si", "Si", "Si", "Si", "Si", "Si", "Si", "Si", "Co", "Co", "Co", "Co", "Co", "Co", "Co", "Co", "Co", "Co", "Co", "Co", "Co", "Co", "Si", "Si", "Si", "Si", "Si", "Si", "Si", "Si", "Si", "Si", "Si", "Si", "Si", "Si", "Co", "Co", "Co", "Co", "Co", "Co", "Co", "K", "K", "K", "K", "K", "K", "K", "K", "K", "K", "K", "K", "K", "K", "K", "K", "K", "K", "K", "K", "K", "K", "K", "K", "K", "K", "K", "K"], "positions_angstrom": [[3.882, 2.608, 5.547], [3.882, 6.984, 5.547], [3.882, 11.359, 5.547], [3.882, 15.735, 5.547], [3.882, 20.111, 5.547], [3.882, 24.486, 5.547], [3.882, 28.862, 5.547], [1.685, 1.8, 5.5], [1.685, 6.176, 5.5], [1.685, 10.552, 5.5], [1.685, 14.927, 5.5], [1.685, 19.303, 5.5], [1.685, 23.679, 5.5], [1.685, 28.054, 5.5], [3.946, 0.416, 6.126], [3.946, 4.792, 6.126], [3.946, 9.167, 6.126], [3.946, 13.543, 6.126], [3.946, 17.918, 6.126], [3.946, 22.294, 6.126], [3.946, 26.67, 6.126], [1.721, 3.952, 6.346], [1.721, 8.328, 6.346], [1.721, 12.703, 6.346], [1.721, 17.079, 6.346], [1.721, 21.454, 6.346], [1.721, 25.83, 6.346], [1.721, 30.206, 6.346], [2.627, 1.715, 7.622], [2.627, 6.091, 7.622], [2.627, 10.467, 7.622], [2.627, 14.842, 7.622], [2.627, 19.218, 7.622], [2.627, 23.594, 7.622], [2.627, 27.969, 7.622], [0.401, 2.591, 7.635], [0.401, 6.967, 7.635], [0.401, 11.342, 7.635], [0.401, 15.718, 7.635], [0.401, 20.094, 7.635], [0.401, 24.469, 7.635], [0.401, 28.845, 7.635], [2.598, 3.966, 8.458], [2.598, 8.342, 8.458], [2.598, 12.717, 8.458], [2.598, 17.093, 8.458], [2.598, 21.468, 8.458], [2.598, 25.844, 8.458], [2.598, 30.22, 8.458], [0.456, 0.456, 8.503], [0.456, 4.831, 8.503], [0.456, 9.207, 8.503], [0.456, 13.583, 8.503], [0.456, 17.958, 8.503], [0.456, 22.334, 8.503], [0.456, 26.71, 8.503], [3.918, 2.651, 9.786], [3.915, 7.028, 9.786], [3.916, 11.396, 9.784], [3.919, 15.777, 9.782], [3.916, 20.155, 9.787], [3.916, 24.522, 9.784], [3.919, 28.903, 9.782], [1.766, 1.774, 9.848], [1.763, 6.151, 9.846], [1.764, 10.525, 9.846], [1.77, 14.9, 9.842], [1.765, 19.278, 9.849], [1.765, 23.65, 9.847], [1.77, 28.026, 9.842], [3.981, 0.401, 10.671], [3.976, 4.776, 10.67], [3.97, 9.153, 10.67], [3.969, 13.521, 10.656], [3.98, 17.905, 10.672], [3.972, 22.278, 10.672], [3.969, 26.646, 10.656], [1.739, 3.901, 10.674], [1.735, 8.28, 10.676], [1.748, 12.652, 10.668], [1.754, 17.037, 10.672], [1.737, 21.405, 10.678], [1.747, 25.778, 10.669], [1.755, 30.163, 10.671], [2.66, 1.752, 11.937], [2.654, 6.14, 11.934], [2.65, 10.524, 11.937], [2.658, 14.898, 11.935], [2.659, 19.256, 11.94], [2.652, 23.648, 11.938], [2.657, 28.024, 11.935], [0.433, 2.603, 12.205], [0.426, 6.986, 12.204], [0.419, 11.364, 12.184], [0.425, 15.741, 12.104], [0.431, 20.107, 12.21], [0.422, 24.488, 12.19], [0.424, 28.867, 12.101], [2.677, 4.003, 12.807], [2.669, 8.39, 12.814], [2.687, 12.792, 12.829], [2.681, 17.114, 12.854], [2.672, 21.511, 12.812], [2.684, 25.918, 12.828], [2.683, 30.24, 12.853], [0.503, 0.412, 12.793], [0.492, 4.798, 12.792], [0.48, 9.18, 12.79], [0.496, 13.555, 12.746], [0.501, 17.916, 12.794], [0.484, 22.303, 12.794], [0.494, 26.681, 12.746], [7.096, 36.88, 15.275], [2.8, 32.519, 15.271], [4.795, 28.421, 15.284], [6.831, 23.787, 15.278], [2.788, 19.396, 15.279], [4.762, 15.283, 15.289], [6.684, 41.289, 15.27], [4.754, 39.041, 19.262], [5.097, 34.568, 19.248], [6.929, 30.231, 19.376], [4.274, 25.902, 19.313], [4.909, 21.45, 19.249], [6.519, 17.123, 19.384], [3.452, 12.78, 19.31], [7.397, 36.748, 23.136], [4.271, 32.373, 23.136], [5.521, 27.997, 23.136], [6.772, 23.621, 23.136], [3.646, 19.246, 23.136], [4.896, 14.87, 23.136], [6.146, 41.124, 23.136], [4.584, 38.936, 26.885], [5.834, 34.56, 26.885], [7.084, 30.185, 26.885], [3.959, 25.809, 26.885], [5.209, 21.433, 26.885], [6.459, 17.058, 26.885], [3.334, 12.682, 26.885]]}, "work_of_adhesion_is_capped": "The calculated work to part is larger than the metal's own work of cohesion, so the work of adhesion is the latter. The work to part is the interface's, and a margin of under about 0.1 J/m² doesn't settle which would break first.", "notes_on_the_results": {"warnings": ["The first layer's atoms have moved sideways against one another by 0.6 Å in rms, so that layer has turned or rearranged under the rest of the film, and the results are for that structure. In PET-MAD this placing takes 1.08 J/m² to part, against a median of 1.07 for all 16."]}, "run_times": ["search of a film's placings with PET-MAD (140 atoms): 157 s on 16 vCPUs (AMD EPYC).", "r²SCAN+rVV10 relaxation of a slab, 5 runs (28 to 140 atoms): 29 to 303 s each on 16 vCPUs (AMD EPYC)."]}